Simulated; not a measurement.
{"formula": "TiTa2Fe8Al", "space_group": "P3m1", "property": "plasma frequency and Fermi velocity", "method": {"name": "r²SCAN", "program": "The DFT code and BoltzTraP2 26.3.1", "known_error": "In our tests on 28 metals, its plasma frequencies missed the measured ones by 13% in the median and were mostly too high, most of all in the magnets Fe and FeSn, at 1.7 and 2.6 times the measured."}, "notes": ["BoltzTraP2 interpolated the bands from 173 irreducible k-points. The sums over the Fermi surface are at 300 K, without spin–orbit coupling. The plasma frequency is Drude's, unscreened. All electrons are taken to have one mean free path λ, which isn't calculated. Correlations that make electrons heavier are left out.", "These are the figures of the magnetic order that is given, and can change much with that order.", "The remaining notes are on the crystal's structure and ground state.", "r²SCAN puts the magnetic metals Cr, Fe and Co too low in energy beside many of their compounds, so one that has been made can seem unstable, most of all where that element is among its competing phases.", "r²SCAN can give a metal moments that are too large, or that the real one lacks, and can choose the wrong order."], "values": {"plasma_frequency_eV": 2.62, "rms_fermi_velocity_1e5_m_per_s": 2.28, "resistivity_times_mean_free_path_1e-16_ohm_m2": 17.4, "lowest_plasma_frequency_eV": 2.55, "highest_plasma_frequency_eV": 2.77, "resistivity_times_mean_free_path_along_best_axis_1e-16_ohm_m2": 15.4, "resistivity_times_mean_free_path_along_worst_axis_1e-16_ohm_m2": 18.6, "spin_polarisation_of_current_percent": 9}, "structure": {"cell": {"a": 4.82, "c": 7.826}, "sites": [["Ti", "1a", 0, 0, 0], ["Ta", "1a", 0, 0, 0.3818], ["Ta", "1b", "1/3", "2/3", 0.8737], ["Fe", "1c", "2/3", "1/3", 0.4403], ["Fe", "1c", "2/3", "1/3", 0.9417], ["Fe", "3d", 0.497, 0.503, 0.1899], ["Fe", "3d", 0.835, 0.165, 0.69], ["Al", "1b", "1/3", "2/3", 0.4998]], "relaxed_in": "r²SCAN", "starting_structure": "a calculated one, made by putting other elements into a structure from the Materials Project or the Crystallography Open Database and relaxing it with the learned potential PET-OMat"}, "ground_state": {"method": "r²SCAN", "program": "dft", "energy_above_hull_meV_per_atom": 38, "magnetic_order": "ferrimagnetic"}, "notes_on_the_results": {"notes": ["The plasma frequency is 2.55 eV in the ab plane and 2.77 along c, with a root mean square of 2.62.", "The resistivity times λ is 18.6 × 10⁻¹⁶ Ω m² in the ab plane and 15.4 along c, with a harmonic mean of 17.4.", "The mean plasma frequency is 1.93 eV for the majority spin and 1.77 eV for the minority spin, which add in squares. In these sums the two spins have 0.40 and 0.26 states per eV and atom, with root-mean-square velocities of 2.17 and 2.44 × 10⁵ m/s. With one relaxation time, the current's spin polarisation is 9%, in favour of the majority spin."]}, "run_times": {"this_property": ["r²SCAN single point with band energies, 3 runs (12 atoms, 800 k-points, spin-polarised): from 39 s (bands at 69 k-points) to 90 s (bands at 173 k-points) on 16 vCPUs, summing to 3.2 min.", "BoltzTraP2, band interpolation and Boltzmann transport, 2 runs (12 atoms, 16 bands): 6 s (69 irreducible k-points) and 6 s (173 irreducible k-points) on 4 vCPUs (Intel Xeon).", "Together these used 52 vCPU-minutes."]}}